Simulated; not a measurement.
{"formula": "Hf2Mn3Ge4", "space_group": "Fmmm", "property": "relaxed structure and formation energy", "method": {"name": "r²SCAN", "program": "dft", "known_error": "On magnetic metals in our tests, it missed measured formation enthalpies by 0.08 eV per atom and volumes by 2% on average. Its competing phases and elements may have used any of our builds. Put on one zero, their energies agreed within 0.13 meV per atom in nine of ten, but about one magnetic run in fifty ended in another state."}, "notes": ["A learned potential took the relaxation's first steps, and DFT finished it. No distortion of lower symmetry was looked for, except any that an order of spins or orbitals brings, so the crystal may be unstable against one.", "The values with spin–orbit coupling rest on a further run, with no atom moved and the spins started along c. All the others leave it out.", "The hull is built from a list of measured and predicted phases of these elements, in the same method. Most of those were relaxed by a learned potential and then loosely by DFT, which in a few left the potential's cell as it was.", "In our tests the cohesive energies of 22 transition metals missed by 0.4 eV per atom on average, and a compound carries its elements' errors in proportion.", "The states at the Fermi level are averaged over about 0.1 eV.", "A label such as Mn1 counts that element's sites, in the structure's order.", "The formation energy is relative to hcp Hf, antiferromagnetic δ-Mn (lower in r²SCAN than its usual form) and diamond Ge.", "Our list of phases has no other structure of this formula, so none was compared.", "r²SCAN can give a metal moments that are too large, or that the real one lacks, and can choose the wrong order."], "structure": {"cell": {"a": 5.12, "b": 8.915, "c": 12.061}, "sites": [["Hf", "8i", 0, 0, 0.3648], ["Mn", "4a", 0, 0, 0], ["Mn", "8e", 0.25, 0.25, 0], ["Ge", "16m", 0, 0.1653, 0.1632]], "relaxed_in": "r²SCAN", "before_relaxation": {"source": "a calculated one from the Alexandria database", "space_group": "Fmmm", "cell": {"a": 5.131, "b": 8.916, "c": 12.101}, "sites": [["Hf", "8i", 0, 0, 0.3678], ["Mn", "4a", 0, 0, 0], ["Mn", "8e", 0.25, 0.25, 0], ["Ge", "16m", 0, 0.1637, 0.1629]]}}, "values": {"formation_energy_eV_per_atom": -0.349, "energy_above_hull_meV_per_atom": 107, "cohesive_energy_eV_per_atom": 4.56, "band_gap_eV": 0.0, "states_at_fermi_level_per_eV_per_atom": 0.33, "unenhanced_sommerfeld_coefficient_mJ_per_K2_per_mol_of_atoms": 0.79, "density_g_per_cm3": 9.8, "volume_Å3_per_atom": 15.29, "magnetic_order": "ferromagnetic", "kind_of_order_is_decided_in_this_method": true, "net_moment_μB_per_formula_unit": 5.88, "formation_energy_with_spin_orbit_eV_per_atom": -0.348, "band_gap_with_spin_orbit_eV": 0.0, "states_at_fermi_level_with_spin_orbit_per_eV_per_atom": 0.34, "dimensions_of_bonding": 3, "is_polar": false, "nearest_neighbours_Å": {"Mn–Ge": 2.46, "Hf–Ge": 2.84}, "neighbours": {"Hf": "8 Ge (2 at 2.84, 4 at 2.97 and 2 at 3.00 Å), 6 Mn at 3.04 Å and 1 Hf at 3.26 Å", "Mn1": "4 Ge at 2.46 Å, 4 Mn at 2.57 Å and 4 Hf at 3.04 Å [icosahedron]", "Mn2": "4 Ge at 2.47 Å, 4 Mn (2 at 2.56 and 2 at 2.57 Å) and 4 Hf at 3.04 Å [icosahedron]", "Ge": "3 Mn (1 at 2.46 and 2 at 2.47 Å), 4 Ge (1 at 2.58, 1 at 2.95 and 2 at 2.97 Å) and 4 Hf (1 at 2.84, 2 at 2.97 and 1 at 3.00 Å)"}, "lowest_mixture_of_other_formulas": [{"formula": "HfMnGe", "space_group": "P-62m", "share_of_atoms": 0.667, "formation_energy_eV_per_atom": -0.632, "structure_is_from": "the Materials Project"}, {"formula": "Mn5Ge3", "space_group": "P6_3/mcm", "share_of_atoms": 0.178, "formation_energy_eV_per_atom": -0.193, "structure_is_from": "the Materials Project"}, {"formula": "Ge", "share_of_atoms": 0.156}], "energy_above_that_mixture_meV_per_atom": 107}, "run_times": {"relaxation_and_ground_state": ["The learned potential PET-OMat, first guess at the structure, which DFT may not use (9 atoms): 10 s on 4 vCPUs (AMD EPYC).", "r²SCAN single point, 6 runs (9 atoms): from 8 s (75 k-points, spin-polarised) to 28 s (240 k-points, spin-polarised, light settings) on 4 vCPUs (Intel Xeon), summing to 2.1 min.", "r²SCAN single point, 15 runs (spin-polarised): from 12 s (18 atoms, 120 k-points, light settings) to 52 s (18 atoms, 320 k-points) on 16 vCPUs (Intel Xeon), summing to 5.2 min.", "r²SCAN relaxation, 4 runs (spin-polarised, 6 steps): from 33 s (18 atoms, 180 k-points) to 51 s (18 atoms, 144 k-points) on 16 vCPUs (Intel Xeon), summing to 3.0 min.", "r²SCAN single point (9 atoms, 240 k-points, spin-polarised, light settings): 77 s on 4 vCPUs (Intel Xeon).", "r²SCAN single point with band energies (9 atoms, 640 k-points, bands at 298 k-points, spin-polarised): 17 s on 16 vCPUs (AMD EPYC).", "r²SCAN single point with density of states (9 atoms, 6×6×6 k-mesh, 12×12×12 k-mesh for the density of states, spin-polarised): 15 s on 16 vCPUs (Intel Xeon).", "r²SCAN+SOC single point with density of states (9 atoms, 6×6×6 k-mesh, 12×12×12 k-mesh for the density of states): 95 s on 16 vCPUs (Intel Xeon).", "Together these used 3.0 vCPU-hours."]}}